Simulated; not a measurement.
{"formula": "Mg14VSn", "space_group": "Amm2", "property": "altermagnetism and spin splitting", "method": {"name": "r²SCAN", "program": "dft", "known_error": "Its classing of a given order agreed with a second analysis for all 137 antiferromagnets in our tests, so it is as sure as the calculated order and structure."}, "notes": ["The values leave out spin–orbit coupling.", "The remaining notes are on the crystal's structure and ground state.", "r²SCAN can give a metal moments that are too large, or that the real one lacks, and can choose the wrong order."], "values": {"is_altermagnet": false, "largest_spin_moment_within_a_sphere_μB": 3.0}, "structure": {"cell": {"a": 10.244, "b": 6.221, "c": 10.993}, "sites": [["Mg", "2a", 0, 0, 0.0003], ["Mg", "2a", 0, 0, 0.5], ["Mg", "4c", 0.2477, 0, 0.6661], ["Mg", "4c", 0.2523, 0, 0.1628], ["Mg", "4d", 0, 0.2495, 0.2513], ["Mg", "4e", 0.5, 0.2488, 0.2479], ["Mg", "8f", 0.2549, 0.2461, 0.9154], ["V", "2b", 0.5, 0, -0.0006], ["Sn", "2b", 0.5, 0, 0.5019]], "relaxed_in": "r²SCAN", "starting_structure": "a calculated one from the Alexandria database"}, "ground_state": {"method": "r²SCAN", "program": "dft", "energy_above_hull_meV_per_atom": 60, "magnetic_order": "antiferromagnetic"}, "notes_on_the_results": {"notes": ["In the calculated order, spins are opposed in all of the V–V pairs at 6.22 Å and in half at 6.32 Å. The real crystal's pattern can be another.", "It isn't an altermagnet, since a translation takes one spin's atoms to the other's, which makes the two spins' bands the same at every k-point. None of the orders that were searched is one."]}}